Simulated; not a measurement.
{"formula": "SrNiGe2", "space_group": "Cmcm", "property": "relaxed structure and formation energy", "method": {"name": "r²SCAN", "program": "dft", "known_error": "On alloys and other crystals with few anions or none in our tests, it missed measured formation enthalpies by 0.05 eV per atom and volumes by 1.5% on average."}, "notes": ["A learned potential took the relaxation's first steps, and DFT finished it. No distortion of lower symmetry was looked for, except any that an order of spins or orbitals brings, so the crystal may be unstable against one.", "The hull is built from a list of measured and predicted phases of these elements, in the same method. Most of those were relaxed by a learned potential and then loosely by DFT, which in a few left the potential's cell as it was.", "In our tests the cohesive energies of 22 transition metals missed by 0.4 eV per atom on average, and a compound carries its elements' errors in proportion.", "The states at the Fermi level are averaged over about 0.1 eV.", "A label such as Ge1 counts that element's sites, in the structure's order.", "Our list of phases has no other structure of this formula, so none was compared."], "structure": {"cell": {"a": 4.402, "b": 17.166, "c": 4.179}, "sites": [["Sr", "4c", 0, 0.1077, 0.25], ["Ni", "4c", 0, 0.3178, 0.25], ["Ge", "4c", 0, 0.4565, 0.25], ["Ge", "4c", 0, 0.7492, 0.25]], "relaxed_in": "r²SCAN", "before_relaxation": {"source": "a calculated one from the Materials Project", "space_group": "Cmcm", "cell": {"a": 4.402, "b": 17.164, "c": 4.177}, "sites": [["Sr", "4c", 0, 0.1076, 0.25], ["Ni", "4c", 0, 0.3177, 0.25], ["Ge", "4c", 0, 0.4565, 0.25], ["Ge", "4c", 0, 0.7492, 0.25]]}}, "values": {"formation_energy_eV_per_atom": -0.548, "energy_above_hull_meV_per_atom": 0, "cohesive_energy_eV_per_atom": 4.1, "band_gap_eV": 0.0, "states_at_fermi_level_per_eV_per_atom": 0.51, "unenhanced_sommerfeld_coefficient_mJ_per_K2_per_mol_of_atoms": 1.2, "density_g_per_cm3": 6.13, "volume_Å3_per_atom": 19.74, "magnetic_order": "none", "dimensions_of_bonding": 3, "is_polar": false, "nearest_neighbours_Å": {"Ni–Ge": 2.38, "Sr–Ge": 3.22}, "neighbours": {"Sr": "10 Ge at 3.22 to 3.40 Å and 4 Ni at 3.29 Å", "Ni": "5 Ge (1 at 2.38, 2 at 2.39 and 2 at 2.50 Å) and 4 Sr at 3.29 Å", "Ge1": "1 Ni at 2.38 Å, 2 Ge at 2.57 Å and 6 Sr (4 at 3.23 and 2 at 3.40 Å)", "Ge2": "4 Ni (2 at 2.39 and 2 at 2.50 Å), 4 Ge at 3.04 Å and 4 Sr (2 at 3.22 and 2 at 3.28 Å)"}, "shortest_distances_of_other_pairs_Å": {"Ni–Ni": 3.83}, "lowest_mixture_of_other_formulas": [{"formula": "SrNi2Ge2", "space_group": "I4/mmm", "share_of_atoms": 0.625, "formation_energy_eV_per_atom": -0.521, "structure_is_from": "the Materials Project"}, {"formula": "SrGe2", "space_group": "P-3m1", "share_of_atoms": 0.375, "formation_energy_eV_per_atom": -0.572, "structure_is_from": "the Materials Project"}], "energy_above_that_mixture_meV_per_atom": -8}, "notes_on_the_results": {"notes": ["The formation energy is relative to fcc Sr (ferromagnetic in r²SCAN, unlike the real metal; the moments lower it by about 8 meV per atom), ferromagnetic fcc Ni and diamond Ge.", "The relaxed crystal is itself among the listed phases, one from the Materials Project, and the Materials Project or the COD lists a sample in its space group.", "No lower state came from starting with parallel or opposed spins."]}, "run_times": {"relaxation_and_ground_state": ["r²SCAN single point, 10 runs (8 atoms): from 5 s (224 k-points, light settings) to 42 s (224 k-points, spin-polarised, light settings) on 4 vCPUs (AMD EPYC), summing to 2.9 min.", "r²SCAN single point, 4 runs (16 atoms, spin-polarised, light settings): from 13 s (100 k-points) to 68 s (144 k-points) on 16 vCPUs, summing to 2.5 min.", "r²SCAN relaxation (8 atoms, 280 k-points, 6 steps): 21 s on 16 vCPUs (AMD EPYC).", "r²SCAN single point with band energies (8 atoms, 270 k-points, bands at 254 k-points): 12 s on 16 vCPUs (AMD EPYC).", "Together these used 60 vCPU-minutes."]}}